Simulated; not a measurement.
{"formula": "Sr2Zn", "space_group": "Pnma", "property": "electric field gradients and quadrupole couplings", "method": {"name": "r²SCAN", "program": "dft", "known_error": "These runs use the DFT code's usual PAW data, as the ground state did."}, "notes": ["The gradients are for atoms at rest. Vzz is the tensor's principal value of largest size. A coupling is the size of eQVzz/h, for the isotope's tabulated quadrupole moment Q (Stone, IAEA, INDC(NDS)-0833, 2021). A site's number counts its element's sites in the structure's order.", "The gradients are those of the magnetic state, whose order, uneven filling of the orbitals or slight distortion can give a site a gradient or an asymmetry that the structure's symmetry forbids. Where it makes a site's atoms differ, the largest is given. An NQR line leaves out the hyperfine field of that order, which would split it."], "caution": "Some of these results are doubtful; see the notes after them.", "values": {"sites": {"Sr1": {"Vzz_1e21_V_per_m2": 1.06, "asymmetry": 0.86, "isotope": "87Sr", "quadrupole_coupling_size_MHz": 7.83, "highest_NQR_line_MHz": 1.22}, "Sr2": {"Vzz_1e21_V_per_m2": -2.08, "asymmetry": 0.9, "isotope": "87Sr", "quadrupole_coupling_size_MHz": 15.3, "highest_NQR_line_MHz": 2.37}, "Zn": {"Vzz_1e21_V_per_m2": 1.58, "asymmetry": 0.54, "Vzz_axis": "towards a neighbouring Sr", "isotope": "67Zn", "quadrupole_coupling_size_MHz": 4.67, "highest_NQR_line_MHz": 1.33}}}, "structure": {"cell": {"a": 8.229, "b": 5.341, "c": 10.206}, "sites": [["Sr", "4c", 0.0229, 0.25, 0.171], ["Sr", "4c", 0.1473, 0.25, 0.5741], ["Zn", "4c", 0.2464, 0.25, 0.8884]], "relaxed_in": "r²SCAN", "starting_structure": "a calculated one from the Alexandria database"}, "ground_state": {"method": "r²SCAN", "program": "dft", "energy_above_hull_meV_per_atom": null, "magnetic_order": "ferromagnetic", "kind_of_order_is_decided_in_this_method": false}, "notes_on_the_results": {"notes": ["At Sr1 and Sr2, a coarser mesh of k-points may change the gradient by up to a quarter, or by 0.04 × 10²¹ V/m² where it is small.", "Where the asymmetry is near 1, Vzz's sign and axis say little.", "The remaining notes are on the crystal's structure and ground state.", "The magnetic order is undecided, since a rougher run with opposed spins, which are slight within the atomic spheres, ended near or below parallel spins and wasn't followed up. DFT often gives a metal weak moments that the real one lacks, so this one's may not be real.", "We don't give the energy above the hull, which is in doubt."]}, "run_times": {"this_property": ["r²SCAN single point with electric field gradients (12 atoms, 432 k-points, spin-polarised): 3.6 min on 16 vCPUs (Intel Xeon).", "r²SCAN single point with electric field gradients on a coarser k-mesh as a check (12 atoms, 200 k-points, spin-polarised): 3.0 min on 4 vCPUs (Intel Xeon).", "Together these used 69 vCPU-minutes."]}}